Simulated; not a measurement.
{"formula": "MgCdNp2O8", "space_group": "Cmmm", "property": "Bader charges", "method": {"name": "r²SCAN+U (U = 1 eV on Np), with Bader's analysis of the density", "program": "our DFT code", "known_error": "In our tests on over 100 crystals, our DFT code's and VASP's mean charges of an element differed by 0.01 e in the median, and by about 0.3 e at most, in perchlorates, where our DFT code's match a calculation with all the electrons."}, "notes": ["Sites are numbered by element in the order of the structure's list, and are given only where an element's atoms differ by 0.05 e or more.", "A Bader charge is not an oxidation state: in a salt it's usually smaller, and in an alloy it also counts how the atoms share the space.", "Our own script averages the atoms' charges, and gives any maximum of the density on a bond between two like atoms of a non-metal or metalloid to those atoms.", "The values leave out spin–orbit coupling.", "The remaining notes are on the crystal's structure and ground state.", "The ground state's moments on neptunium are the spins alone, without the orbital moments that spin–orbit coupling brings. The real moments on neptunium, and their order, may be quite different, or they may vanish.", "With spin–orbit coupling a gap in r²SCAN+U is usually too narrow, so it needn't be nearer the real one than the gap without.", "r²SCAN+U can choose the wrong magnetic order, or give one to a crystal that really has none."], "values": {"mean_charges_e": {"Mg": 1.78, "Cd": 1.41, "Np": 2.85, "O": -1.11}, "charges_of_unlike_sites_e": {"O1": -1.16, "O2": -1.11, "O3": -1.09}, "mean_basin_volumes_Å3": {"Mg": 5.0, "Cd": 13.8, "Np": 14.4, "O": 13.8}}, "structure": {"cell": {"a": 6.624, "b": 6.864, "c": 6.955}, "sites": [["Mg", "2a", 0, 0, 0], ["Cd", "2d", 0, 0, 0.5], ["Np", "4l", 0, 0.5, 0.2456], ["O", "4i", 0, 0.3087, 0], ["O", "4j", 0, 0.3177, 0.5], ["O", "8o", 0.2105, 0, 0.2347]], "relaxed_in": "r²SCAN+U (U = 1 eV on Np)", "starting_structure": "a calculated one from the Alexandria database"}, "ground_state": {"method": "r²SCAN+U", "program": "our DFT code", "energy_above_hull_meV_per_atom": 8, "magnetic_order": "antiferromagnetic"}, "run_times": {"this_property": ["Our DFT code, r²SCAN+U single point with Bader charges (24 atoms, 128 k-points, spin-polarised): 28 s on 16 vCPUs (AMD EPYC)."]}}